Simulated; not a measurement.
{"property": "how strain changes a hop's barrier", "host": "zircon-type ZrSiO4", "formula": "ZrSiO4", "defect": "an interstitial He", "symbol": "He_i", "method": "Plane-wave PAW DFT, in a supercell of 180 sites with one k-point away from Γ, Gaussian smearing of 0.01 eV and no symmetry, at 0 K and without vibrations, dispersion or spin–orbit coupling. The starts are the lowest form and the highest saddle of the lowest path for long-range travel that a search with elastic bands had found in r²SCAN, without strain and with an older build. r²SCAN relaxed the atoms to 0.005 eV/Å without strain, and to 0.01 at each strain of the series. The saddle, to twice those forces, came from a minimum-mode search that tested its curvature and order once but not its ends, and was mostly followed by relaxations across that mode and our own Newton steps along it. HSE06 and PBEsol each moved the atoms again, without strain. Each method has its own lattice and elastic constants, and its cutoff's middle is 570 eV in r²SCAN, 510 eV in HSE06 and 510 eV in PBEsol. Each relaxed cell was searched for lower electronic states. A strained one starts from the unstrained structure and magnetic order, so another form may come lower under strain. Dipoles come from the stress less the perfect supercell's, averaged over the defect's own symmetry.", "known_error": "This kind missed its check against measurements. The main methods missed five measured migration volumes, all small, by 93% of their mean size on average. Only one was in a host with a gap, germanium, where r²SCAN has the right sign but over twice the size. No saddle's anisotropy was checked. A migration volume can depend on the supercell's size, mostly in oxides and Ge. In r²SCAN a larger supercell changed 13 of 77 migration volumes by over 10% and 0.5 Å³, with a median of 19% among those. Ten of them were among the 32 in oxides, and two among the five in Ge.", "definitions": "Strain and stress are positive in tension. The conventional cell's a lies along x and its b in the plane of x and y, and tensors are listed as xx, yy, zz, yz, xz and xy. The elastic dipole is minus the formation energy's slope in the strain, with the atoms' chemical potentials fixed. The relaxation volume is that energy's slope in the pressure, where 1 Å³ is 6.24 meV/GPa. It's the crystal's change of volume at a fixed number of sites. An atom's listed neighbours are only its nearest, and may leave out bonds that are over about a tenth longer. The barrier is the saddle's energy over the lowest form's, which needn't lie beside it, and leaves out the defect's formation. The migration dipole is the saddle's less the mean over the lowest form's orientations, and a positive migration volume means that pressure raises the barrier. Under biaxial strain the crystal is a film on the named plane with a free face, and under uniaxial stress a bar along the named direction with free sides, both by linear elasticity. Slopes are for the printed orientation under each equivalent plane or direction. The series takes at each sign the one that lowers the energy most, as if the defect could turn, and does so for the form and the saddle separately, so it gives the easiest copy of this hop, which needn't be enough for long-range travel. The barrier's slopes hold only while a strain splits the lowest form's orientations by less than kT.", "notes": ["This charge needn't be the stable one at a given Fermi level.", "Without strain, one such path runs only along one line, or any equivalent one, and the search found none as low that spreads further."], "host_crystal": {"space_group": "I4_1/amd", "a_b_c_Å": {"r²SCAN": [6.623, 6.623, 5.988], "HSE06": [6.616, 6.616, 5.966], "PBEsol": [6.616, 6.616, 5.976]}, "volume_per_atom_Å3": {"r²SCAN": 10.94, "HSE06": 10.88, "PBEsol": 10.9}, "bulk_modulus_GPa": {"r²SCAN": 223, "HSE06": 223, "PBEsol": 217}, "elastic_constants_in_r²SCAN_GPa": {"C11": 417, "C12": 66, "C13": 154, "C33": 480, "C44": 110, "C66": 49}, "band_gap_eV": {"r²SCAN": 5.24, "HSE06": 6.49, "PBEsol": 4.7}, "gap_under_pressure_meV_per_GPa": {"r²SCAN": 27.6, "HSE06": 27.5, "PBEsol": 25.8}}, "lowest_form": {"charge": 0, "net_spin_μB": 0, "structure_in_r²SCAN": {"point_group_within_0.1_Å": "2", "in_words": "One He lies between the sites, with 2 O at 2.00 Å and 4 O at 2.20 to 2.34 Å.", "nearest_atoms_Å": ["He 0.00 0.00 0.00", "O -0.33 -1.94 0.34", "O -0.33 1.94 -0.34", "O 1.81 0.44 1.17", "O 1.81 -0.44 -1.17", "O -1.47 -0.45 -1.76", "O -1.47 0.45 1.76"]}, "Bader_charges_and_volumes_in_r²SCAN": "He -0.05 e and 4.8 Å³; the perfect host's O -1.52 e and 13.3 Å³; the perfect host's Si +3.32 e and 2.8 Å³; the perfect host's Zr +2.77 e and 9.6 Å³", "elastic_dipole_eV": {"r²SCAN": [2.2, 6.2, 0.6, 1.0, 0.0, 0.0], "HSE06": [2.3, 6.3, 0.6, 0.9, 0.0, 0.0], "PBEsol": [1.9, 5.7, 0.5, 0.9, 0.0, 0.0]}, "relaxation_volume_Å3": {"r²SCAN": 2.5, "HSE06": 2.6, "PBEsol": 2.3}}, "saddle": {"charge": 0, "net_spin_μB": 0, "structure_in_r²SCAN": {"point_group_within_0.1_Å": "2", "in_words": "One He lies between the sites, with 4 O at 2.02 to 2.09 Å, 1 Si at 2.38 Å and 1 Zr at 2.38 Å.", "nearest_atoms_Å": ["He 0.00 0.00 0.00", "O 1.93 -0.45 -0.43", "O -0.45 1.93 0.43", "O -1.74 -0.45 -1.06", "O -0.45 -1.74 1.07", "Si -1.68 -1.68 0.00", "Zr 1.69 1.69 0.00"]}, "Bader_charges_and_volumes_in_r²SCAN": "He -0.05 e and 4.9 Å³", "elastic_dipole_eV": {"r²SCAN": [4.6, 4.6, 0.4, 1.0, -1.0, -0.8], "HSE06": [4.8, 4.8, 0.5, 1.0, -1.0, -0.7], "PBEsol": [4.3, 4.3, 0.4, 0.9, -0.9, -0.7]}, "relaxation_volume_Å3": {"r²SCAN": 2.7, "HSE06": 2.8, "PBEsol": 2.5}}, "hop": {"largest_moves_between_its_ends": "He by (0.1, -0.1, -1.5) Å", "barrier_eV": {"r²SCAN": 0.05, "HSE06": 0.05, "PBEsol": 0.05}, "migration_dipole_eV": {"r²SCAN": [0.4, 0.4, -0.2, 1.0, -1.0, -0.8], "HSE06": [0.5, 0.5, -0.1, 1.0, -1.0, -0.7], "PBEsol": [0.5, 0.5, -0.1, 0.9, -0.9, -0.7]}, "migration_volume_Å3": {"r²SCAN": 0.2, "HSE06": 0.3, "PBEsol": 0.2}, "slopes_of_the_barrier": {"meV_per_%_of_biaxial_strain": {"(0 0 1)": {"r²SCAN": -10, "HSE06": -10, "PBEsol": -10}}, "meV_per_%_of_strain_under_uniaxial_stress": {"[1 0 0], [0 1 0]": {"r²SCAN": -5, "HSE06": -5, "PBEsol": -5}}}, "classical_rates_with_an_assumed_prefactor_of_1e13_per_s": {"at_400_°C": "A method's barrier is under 3 kT, so such a rate doesn't apply."}}, "agreement_of_the_methods": "Each of the defect's volumes and slopes has 3 methods. Of the 3 that aren't close to zero, they agree on every sign, and their range is a median 9% of the largest size.", "series_in_r²SCAN": {"hydrostatic_pressure": {"volume_change_%": [-1.5, 0.0, 1.5], "pressure_GPa": [3.48, 0.0, -3.21], "lowest_form": {"change_in_formation_energy_meV": [51, 0, -52], "mean_distance_from_He_to_its_4_nearest_O_Å": [2.094, 2.101, 2.108]}, "saddle": {"change_in_formation_energy_meV": [56, 0, -57], "mean_distance_from_He_to_its_4_nearest_O_Å": [2.051, 2.057, 2.064]}, "barrier_eV": [0.057, 0.052, 0.047]}, "biaxial_strain_on_(0 0 1)": {"strain_%": [-2.0, -1.0, 0.0, 1.0, 2.0], "stress_GPa": [-8.51, -4.05, 0.0, 3.64, 6.89], "volume_change_per_unit_strain": 1.36, "lowest_form": {"change_in_formation_energy_meV": [154, 79, 0, -82, -165], "mean_distance_from_He_to_its_4_nearest_O_Å": [2.086, 2.093, 2.101, 2.11, 2.12]}, "saddle": {"change_in_formation_energy_meV": [176, 89, 0, -91, -182], "mean_distance_from_He_to_its_4_nearest_O_Å": [2.039, 2.048, 2.057, 2.068, 2.08]}, "barrier_eV": [0.074, 0.062, 0.052, 0.043, 0.035]}, "uniaxial_stress_along_[1 0 0]_unless_another_is_named": {"strain_%": [-1.0, 0.0, 1.0], "stress_GPa": [-3.81, 0.0, 3.53], "volume_change_per_unit_strain": 0.65, "lowest_form": {"direction": ["[1 0 0]", null, "[0 1 0]"], "change_in_formation_energy_meV": [16, 0, -59], "mean_distance_from_He_to_its_4_nearest_O_Å": [2.101, 2.101, 2.109]}, "saddle": {"change_in_formation_energy_meV": [45, 0, -42], "mean_distance_from_He_to_its_4_nearest_O_Å": [2.053, 2.057, 2.063]}, "barrier_eV": [0.081, 0.052, 0.069]}}, "run_times": ["r²SCAN relaxation and search for lower states of the perfect supercell, in the DFT code (180 atoms): 416 s on 8 vCPUs (AMD EPYC).", "r²SCAN relaxation and search for lower states, in the DFT code (181 atoms): 325 s on 8 vCPUs (AMD EPYC 9755).", "r²SCAN relaxations and searches for lower states under strain of the perfect supercell, in the DFT code, 4 runs (180 atoms): 612 to 976 s each on 8 vCPUs (AMD EPYC).", "r²SCAN relaxations and searches for lower states under strain, in the DFT code (181 atoms): 3,093 s on 8 vCPUs (AMD EPYC 9755).", "r²SCAN saddle search and search for lower states, in the DFT code (181 atoms): 1,166 s on 8 vCPUs (AMD EPYC 9755).", "r²SCAN saddle searches and searches for lower states under strain, in the DFT code (181 atoms): 2,431 s on 8 vCPUs (AMD EPYC 9755).", "HSE06 relaxation and search for lower states of the perfect supercell, in the DFT code (180 atoms): 40 s on one H100.", "HSE06 relaxation and search for lower states, in the DFT code (181 atoms): 39 s on one H100.", "HSE06 saddle search and search for lower states, in the DFT code (181 atoms): 36 s on one H100.", "PBEsol relaxation and search for lower states of the perfect supercell, in the DFT code (180 atoms): 130 s on 8 vCPUs (AMD EPYC).", "PBEsol relaxation and search for lower states, in the DFT code (181 atoms): 162 s on 8 vCPUs (AMD EPYC 9755).", "PBEsol saddle search and search for lower states, in the DFT code (181 atoms): 169 s on 8 vCPUs (AMD EPYC 9755)."]}